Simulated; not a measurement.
{"formula": "C20H24N2O6", "space_group": "P-1", "property": "orbital make-up of the electronic states", "method": {"name": "r²SCAN+rVV10, with Löwdin's projections of the states", "program": "our DFT code", "known_error": "In our tests on 61 crystals, our DFT code and VASP agreed within 0.05 eV on a centre and 1 point on a share nine times in ten, but another choice of orbitals often changes a share by 10 to 60% of itself, and typically moves a centre by 0.1 eV, or by 0.3 for an early metal's d and 0.7 for a metal's p."}, "notes": ["Our DFT code projects the states on free atoms' orbitals, made orthogonal by Löwdin's method, and our own script averages over energy, so counts and shares are approximate.", "A shell's centre is the mean energy of the middle 80% of its filled states, over all its element's atoms, and its marks are the means around their 10% and 90% points. Its count includes its share of the bonds, so a formally empty shell has one too.", "What a shell has below the lowest energy that is counted, as in the 2s bands of N, O and F, is left out, so its count can be short.", "Energies are from the valence-band top, and states are counted down to −12 eV. A shell may have gaps between its marks, so its centre is a mean and needn't be a level. Weight in a distant band can pull a mark far out, and the centre too.", "The shares of the highest filled and the lowest empty state are means over any states that are degenerate with them. Those within 0.3 eV can differ, since a flatter band nearby can outweigh that state.", "The rest of the states lies in shells that aren't named, such as most elements' outer s, or in no orbital, as between the atoms.", "The remaining notes are on the crystal's structure and ground state.", "In a crystal of molecules, the gap in r²SCAN+rVV10 was typically 35 to 45% narrower than by G₀W₀ in our tests."], "values": {"filled_shells": {"C 2p": {"electrons_per_atom": 2.7, "centre_eV": -5.96, "lower_mark_eV": -9.6, "upper_mark_eV": -1.9}, "H 1s": {"electrons_per_atom": 0.7, "centre_eV": -6.12, "lower_mark_eV": -9.7, "upper_mark_eV": -3.3}, "O 2p": {"electrons_per_atom": 4.1, "centre_eV": -5.24, "lower_mark_eV": -8.7, "upper_mark_eV": -1.8}, "N 2p": {"electrons_per_atom": 3.3, "centre_eV": -4.04, "lower_mark_eV": -8.6, "upper_mark_eV": -0.4}}, "shares_within_0.3_eV_of_the_valence_band_top_percent": {"C 2p": 57, "N 2p": 21, "O 2p": 18, "H 1s": 2, "the rest": 2}, "shares_within_0.3_eV_of_the_conduction_band_bottom_percent": {"C 2p": 73, "N 2p": 13, "O 2p": 9, "H 1s": 2, "the rest": 3}, "shares_of_the_highest_filled_state_percent": {"C 2p": 57, "N 2p": 20, "O 2p": 20, "H 1s": 1, "the rest": 1}, "shares_of_the_lowest_empty_state_percent": {"C 2p": 73, "N 2p": 13, "O 2p": 9, "H 1s": 2, "the rest": 3}}, "structure": {"cell": {"a": 7.204, "b": 7.221, "c": 9.432, "alpha": 71.81, "beta": 78.88, "gamma": 80.14}, "sites": [["C", "2i", 0.0345, 0.2304, 0.1017], ["C", "2i", 0.0193, 0.7354, 0.6049], ["C", "2i", 0.0984, 0.2146, 0.6232], ["C", "2i", 0.1549, 0.178, 0.3368], ["C", "2i", 0.1389, 0.6865, 0.8387], ["C", "2i", 0.1798, 0.1612, 0.1912], ["C", "2i", 0.1726, 0.6665, 0.69], ["C", "2i", 0.2706, 0.6548, 0.0596], ["C", "2i", 0.3585, 0.5839, 0.6356], ["C", "2i", 0.4843, 0.9759, 0.22], ["H", "2i", 0.0611, 0.2169, -0.0115], ["H", "2i", 0.0413, 0.244, 0.7305], ["H", "2i", 0.1387, 0.0569, 0.6422], ["H", "2i", 0.1658, 0.5683, 0.1416], ["H", "2i", 0.2199, 0.2963, 0.569], ["H", "2i", 0.2325, 0.8108, 0.0507], ["H", "2i", 0.268, 0.1232, 0.4045], ["H", "2i", 0.4108, 0.6067, 0.0938], ["H", "2i", 0.4245, 0.8598, 0.3149], ["H", "2i", 0.4042, 0.0877, 0.8527], ["H", "2i", 0.4672, 0.554, 0.7086], ["H", "2i", 0.4577, 0.9224, 0.7399], ["O", "2i", 0.0529, 0.7169, 0.465], ["O", "2i", 0.2882, 0.6214, 0.9161], ["O", "2i", 0.3429, 0.0785, 0.1262], ["N", "2i", 0.4057, 0.5402, 0.509]], "relaxed_in": "r²SCAN+rVV10", "starting_structure": "a measured one from the Crystallography Open Database"}, "ground_state": {"method": "r²SCAN+rVV10", "program": "our DFT code", "energy_above_hull_meV_per_atom": 270, "magnetic_order": "none"}, "notes_on_the_results": {"notes": ["The remaining notes are on the crystal's structure and ground state.", "Its volume ends 5% smaller than in the measured structure from which it began. The calculation leaves out thermal and zero-point expansion."]}, "run_times": {"this_property": ["Our DFT code, r²SCAN+rVV10 single point with density of states (52 atoms, 48 k-points, 448-point k-mesh for the density of states): 92 s on 16 vCPUs (AMD EPYC)."]}}